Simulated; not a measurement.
{"step": "AlClI* → AlI* + Cl*", "face": "NiAl(110)", "about": "Part of a network of reactions for the thermal atomic layer deposition of NiAl on itself. The slab was cut from the crystal at rev-vdW-DF2's lattice (a = 2.881 Å), and is 6.2 Å thick, with its lowest 50% of atoms held and Al and Ni outermost. In rev-vdW-DF2 it had the lowest surface energy of 8 endings of 5 low-index faces that aren't polar, each in its smallest cell, at chemical potentials midway between those of the film's equilibria with its two neighbouring solids. In rev-vdW-DF2's tests of this slab with Cl, CO and an adatom, a finer k-mesh than the energies' moved an energy of adsorption by up to 0.02 eV (1.2%), a wider cell (where the site was the same) by 0.01 eV (1.1%), and more held layers by 0.04 eV (2.9%), where the percentages are of those energies' mean size.", "method": "Plane-wave PAW DFT in our DFT code. rev-vdW-DF2 made the structures and vibrations, from starts that learned potentials proposed, and r²SCAN+rVV10, optB88-vdW and RPBE are single points on those structures. optB88-vdW is close kin to rev-vdW-DF2, so their agreement shows little, and RPBE has no dispersion, so it binds large fragments too weakly. A star marks what is adsorbed. Each fragment is alone in its cell on a clean face, where a film that grows is crowded and rough. Energies are electronic, with no zero-point energy unless they say so. The slab is Al32Ni32, with its lowest 32 atoms held, in a cell of 0.94 nm² by 22.5 Å, with a dipole correction. Its k-mesh is 2×2 shifted for structures and 3×3 for energies, which are extrapolated from a Gaussian smearing of 0.2 eV. Each energy had a search for lower electronic states. rev-vdW-DF2's also tested for a magnet, and the other methods have spin only where it found one. Wavenumbers are with the slab held still, so by the reduced mass the stretch of a bond to one of its atoms is too low, by up to about half where that atom is much the lighter. Reactants and products are each at their lowest found, and apart, from runs that aren't among those timed here. Atoms count as bonded within 1.22 times the sum of their covalent radii plus 0.1 Å, and hollows of different stacking aren't told apart.", "search": "The learned potential PET-MAD began 18 scans and 40 guesses with the bonds half made, and refined the lowest, which it also tried at 24 other places. Another learned potential climbed from 32 copies of the lowest tops. DFT tried 3 of the lowest paths, and a lower one may exist. Moves between sites and conformers are taken to be faster than the step. One calculator jumped between all these structures, which is the likely cause of any warning on its trajectory's energy.", "known_errors": ["Against 15 barriers of small molecules on Ru, Rh, Ir and NiAl, derived from measurements (three are those of functionals that match molecular beams, one of them RPBE), the mean absolute error was 0.41 eV (46% of the mean size) in rev-vdW-DF2, 0.50 (55%) in r²SCAN+rVV10, 0.35 (39%) in optB88-vdW and 0.16 (18%) in RPBE. On average rev-vdW-DF2 put the 7 from the gas 0.56 eV (77%) too low, the 5 splittings on the surface 0.29 eV (31%) too low and the 3 recombinations 0.28 eV (22%) too high. In rev-vdW-DF2, 29 differences between them of over 0.2 eV (0.87 on average) were 58% off, and 86% had the right sign. So rev-vdW-DF2 missed our pass mark (0.2 eV and 25%, with differences under 50% off and 85% right in sign). RPBE met it. Trends between faces are barely tested. No measured case had a halogen, a precursor or a large ligand, or was on Mo or a silicide.", "In all 26 whole reactions that were checked against tabulated enthalpies (of metal halides, carbonyls and RuO₄), all four methods put the way from the gaseous precursor to the film too far uphill, by a mean 1.6 to 1.9 eV a molecule (47% to 57% of the mean size). Their spread doesn't show this error, and how it's shared among the steps is unknown.", "A random 162 steps were searched again on PET-MAD alone, about three times as hard and from another seed. In rev-vdW-DF2 its top was over 0.1 eV lower (about 14% of a typical barrier) in 24, and that much higher in 11. Only 10 of the lower ones were converged saddles that lead to the products, and those were at most 0.5 eV lower.", "As a test of the program alone, VASP made r²SCAN+rVV10 single points on the same structures for 1099 steps of smaller fragments without spin. Its barriers differed from our DFT code's by a mean 0.004 eV (0.6% of their mean size), and by at most 0.03."], "outcome": "The top is a saddle that was converged on DFT's forces, with a negative curvature along its mode. DFT relaxations from its two sides gave the structures before and after it. Those could stop at 0.05 eV/Å, so either may be a shelf and no true minimum.", "top_above_the_reactants_eV": {"rev-vdW-DF2": 0.49, "r²SCAN+rVV10": 0.47, "optB88-vdW": 0.51, "RPBE": 0.54, "range": "0.07 eV, 14% of their mean size (0.04 eV without RPBE)"}, "reaction_energy_eV": {"rev-vdW-DF2": 0.44, "r²SCAN+rVV10": 0.36, "optB88-vdW": 0.48, "RPBE": 0.5, "range": "0.14 eV, 31% of their mean size (0.12 eV without RPBE)", "signs": "agree"}, "rates": {"about": "By transition-state theory, at kT/h over the highest in free energy of the top and the two sides, with no tunnelling, diffusion or count of equivalent paths. Where two fragments meet, a constant is per site, and is to be multiplied by both coverages. The adsorbate's atoms vibrate harmonically on a rigid slab, with imaginary modes and those under 50 cm⁻¹ raised to that, which understates the entropy of what is loosely bound.", "°C": [200, 300, 400], "forward": {"rev-vdW-DF2_zero_point_change_to_the_top_eV": -0.01, "rev-vdW-DF2_prefactor_over_the_top_at_300_°C_per_s": "1.9e+12", "log10_rate_constant_per_s": {"rev-vdW-DF2": [7.2, 8.1, 8.8], "r²SCAN+rVV10": [7.3, 8.2, 8.8], "optB88-vdW": [7.0, 7.9, 8.6], "RPBE": [6.6, 7.6, 8.3], "range": [0.7, 0.6, 0.5], "range_without_RPBE": [0.3, 0.3, 0.2]}}, "backward": {"rev-vdW-DF2_zero_point_change_to_the_top_eV": -0.01, "rev-vdW-DF2_prefactor_over_the_top_at_300_°C_per_s": "3.6e+12", "log10_rate_constant_per_s": {"rev-vdW-DF2": [12.1, 12.2, 12.3], "r²SCAN+rVV10": [11.4, 11.6, 11.8], "optB88-vdW": [12.3, 12.4, 12.4], "RPBE": [12.1, 12.2, 12.3], "range": [0.9, 0.8, 0.6], "range_without_RPBE": [0.9, 0.8, 0.6]}}}, "in_rev-vdW-DF2": {"apart": {"AlClI*": "Al to 2 Al and 2 Ni; I to 1 Al", "AlI*": "Al to 2 Al and 2 Ni", "Cl*": "Cl to 1 Al and 2 Ni"}, "along_the_path": {"before": {"eV_against_the_top_on_the_structures_mesh": -0.51, "parting_Al1–Cl2_Å": 2.14, "bonded": "Al to 2 Al and 2 Ni; I to 1 Al"}, "top": {"eV_against_the_top_on_the_structures_mesh": 0.0, "parting_Al1–Cl2_Å": 3.1, "bonded": "Al to 2 Al and 2 Ni; Cl to 1 Al and 1 Ni"}, "after": {"eV_against_the_top_on_the_structures_mesh": 0.0, "parting_Al1–Cl2_Å": 3.31, "bonded": "Al to 2 Al and 2 Ni; Cl to 1 Al and 1 Ni"}}, "at_the_top": {"bonds_to_the_slab_Å": {"Al1–Ni(s)": [2.35, 2.38], "Al1–Al(s)": [2.78, 2.8], "Cl2–Al(s)": [2.33], "Cl2–Ni(s)": [2.57]}, "own_bonds_Å": {"Al1–I3": 2.48}, "bader_charge_e": 0.04, "bader_charges_e": {"Al1": 1.46, "Cl2": -0.74, "I3": -0.68}, "work_function_eV": {"clean": 4.89, "with_it": 5.08}, "d_band_centre_of_the_bonded_atoms_when_clean_eV": -1.53, "largest_move_of_a_slab_atom_Å": 0.14, "wavenumbers_cm-1": "37i 20 31 53 97 138 153 225 436", "structure_Å": "Al1 0.00 0.00 1.78; Cl2 2.77 -1.37 2.01; I3 -0.34 0.21 4.22; Al(s) -1.78 1.17 -0.05; Al(s) 1.66 -1.31 -0.04; Ni(s) 0.76 1.10 -0.16; Ni(s) -0.84 -1.20 -0.10; Ni(s) 4.18 -1.20 -0.13"}}, "run_times": ["a search for a fragment's poses with the learned potential PET-MAD (67 atoms): 373 s on 16 vCPUs (AMD EPYC).", "a search for a step's saddles with the learned potential PET-MAD (67 atoms): 728 s on 16 vCPUs (AMD EPYC).", "rev-vdW-DF2 search for a saddle and its ends in our DFT code, with the learned potential PET-MAD choosing the steps, 2 runs (67 atoms): 310 to 541 s each on 16 vCPUs (AMD EPYC).", "rev-vdW-DF2 relaxation of a slab in our DFT code (64 atoms): 23 s on 16 vCPUs (AMD EPYC).", "rev-vdW-DF2 single point on a slab in our DFT code, with a search for lower electronic states, 3 runs (64 to 67 atoms): 11 to 199 s each on 16 vCPUs (AMD EPYC).", "r²SCAN+rVV10 single point on a slab in our DFT code, with a search for lower electronic states, 2 runs (64 to 67 atoms): 71 to 113 s each on 16 vCPUs (AMD EPYC).", "optB88-vdW single point on a slab in our DFT code, with a search for lower electronic states, 2 runs (64 to 67 atoms): 18 to 36 s each on 16 vCPUs (AMD EPYC).", "RPBE single point on a slab in our DFT code, with a search for lower electronic states, 2 runs (64 to 67 atoms): 17 to 35 s each on 16 vCPUs (AMD EPYC).", "searches for saddles and their ends with a learned potential, and not DFT (67 atoms): 22 s on one shared H100.", "rev-vdW-DF2 force constants of an adsorbate by finite differences in our DFT code (67 atoms): 213 s on 16 vCPUs (AMD EPYC)."]}